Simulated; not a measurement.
{"formula": "Mo15Se19", "space_group": "R-3c", "property": "vacancy", "of": {"defect": "Mo vacancy", "site": ["Mo", "36f", 0.0114, 0.164, 0.7113], "charge": 0}, "method": {"name": "r²SCAN supercell, relaxed in a fixed cell", "program": "dft", "known_error": "In 25 pure metals the vacancy's energy was 0.3 eV from the measured one on average and up to 1.1 eV off; no alloy or metallic compound was checked, and of magnetic compounds only two oxides, whose O vacancies were 0.3 and 0.9 eV too high."}, "notes": ["It is in a supercell of 68 atoms that repeats every 9.6 Å.", "An element's sites are numbered in the order in which the structure lists them."], "caution": "Some of these results are doubtful; see the notes after them.", "values": {"formation_energy_with_its_atom_put_in_its_element_eV": 2.05, "the_same_with_no_atom_moved_eV": 2.66, "element_as": "bcc Mo (space group Im-3m)", "change_of_net_moment_muB": 0.0}, "structure": {"cell": {"a": 9.647, "c": 59.134}, "sites": [["Mo", "18e", 0.1592, 0, 0.25], ["Mo", "36f", 0.0114, 0.164, 0.7113], ["Mo", "36f", 0.0192, 0.1671, 0.9803], ["Se", "12c", 0, 0, 0.0539], ["Se", "12c", 0, 0, 0.1772], ["Se", "18e", 0.6904, 0, 0.25], ["Se", "36f", 0.0083, 0.3744, 0.6825], ["Se", "36f", 0.01, 0.37, 0.9517]], "relaxed_in": "r²SCAN", "starting_structure": "a measured one from the Crystallography Open Database"}, "ground_state": {"method": "r²SCAN", "program": "dft", "energy_above_hull_meV_per_atom": 49, "magnetic_order": "none"}, "notes_on_the_results": {"notes": ["Of the sites that DFT relaxed, the cheapest is Mo2.", "Relaxing moves the nearest atoms: 5 Se by between 0.36 Å inwards and 0.28 Å outwards; 4 Mo by between 0.12 Å inwards and 0.03 Å outwards.", "A learned potential (PET-OMat) gave DFT its first guesses, and found no other low minimum by pushing the atoms around this vacancy. From the undistorted crystal, DFT reached the same energy. Also relaxed: Mo3, 0.26 eV higher (its largest move is Se's 0.16 Å); Mo1, 0.55 eV higher (its largest move is Se's 0.19 Å). That comparison is only on the relaxation's coarser k-points.", "The crystal lies above a mixture that has elemental Mo, so Mo's chemical potential in it may be above the element's, which would raise the energy by as much."]}, "run_times": {"this_property": ["The learned potential PET-OMat, relaxations of a supercell with a vacancy (67 atoms, 3 defect positions): 53 s on 16 vCPUs (AMD EPYC).", "r²SCAN relaxation in a fixed cell, 5 runs (16 k-points): from 2.3 min to 6.8 min (both of those: 67 atoms, 7 steps) on 16 vCPUs (Intel Xeon), summing to 21 min.", "r²SCAN single point, 14 runs: from 45 s (68 atoms, 16 k-points) to 9.0 min (67 atoms, 16 k-points, spin-polarised) on 16 vCPUs, summing to 66 min.", "Together these used 24 vCPU-hours.", "Its runs, timed or not, include those on the perfect crystal, but not any shared ones behind its element's energy."]}}